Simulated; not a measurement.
{"formula": "Ni2TaAl", "space_group": "P6_3/mmc", "property": "magnetic ground state among collinear orders", "method": {"name": "r²SCAN", "program": "dft", "known_error": "On metals of V to Ni other than oxides and halides in our tests, it told rightly whether a magnet has a net moment or is an antiferromagnet in 82 of 96, made strong magnets' net moments 14% too large on average, and gave moments to 13 of 22 that have no magnetic order. Its competing phases and elements may have used any of our builds. Put on one zero, their energies agreed within 0.13 meV per atom in nine of ten, but about one magnetic run in fifty ended in another state."}, "notes": ["The moments are spins alone, and a site's is that within a sphere whose radius is about 0.4 of its atom's shortest bond.", "The values with spin–orbit coupling rest on a further run, with no atom moved and the spins started along c. All the others leave it out.", "The polarisation is averaged over about 0.1 eV."], "caution": "Some of these results are doubtful; see the notes after them.", "values": {"magnetic_order": "ferromagnetic", "kind_of_order_is_decided_in_this_method": false, "net_moment_μB_per_formula_unit": 0.18, "magnetisation_T": 0.039, "site_moments_μB": {"Ni": 0.07}, "spin_polarisation_at_fermi_level_percent": 40, "with_spin_orbit": {"net_spin_moment_μB_per_formula_unit": 0.2}, "without_it_on_the_same_k_points": {"net_spin_moment_μB_per_formula_unit": 0.21}, "list_of_orders": [{"order": "parallel spins", "energy_meV_per_magnetic_atom": 0}, {"order": "no moments", "energy_meV_per_magnetic_atom": 0.9}]}, "structure": {"cell": {"a": 4.007, "c": 7.651}, "sites": [["Ni", "4f", "1/3", "2/3", 0.5861], ["Ta", "2c", "1/3", "2/3", 0.25], ["Al", "2a", 0, 0, 0]], "relaxed_in": "r²SCAN", "starting_structure": "a calculated one from the Alexandria database"}, "ground_state": {"method": "r²SCAN", "program": "dft", "energy_above_hull_meV_per_atom": 0}, "notes_on_the_results": {"notes": ["By their coarse meshes of k-points, the list's energies can be several meV off.", "The magnetic order is undecided, since the lowest states are too close to rank with confidence. The values are for one of them. DFT often gives a metal weak moments that the real one lacks, so this one's may not be real.", "This is the lowest state found from seven collinear starts. The list's distances and energies, per Ni, are from rougher runs with fewer k-points, on the structure relaxed from parallel spins. With the full k-points, and relaxed only where that promised a gain, the best other state lies 1.2 meV per Ni higher."]}}